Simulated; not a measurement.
{"formula": "Pd8AgAs2", "space_group": "C2/m", "property": "plasma frequency and Fermi velocity", "method": {"name": "r²SCAN", "program": "The DFT code and BoltzTraP2 26.3.1", "known_error": "In our tests on 28 metals, its plasma frequencies missed the measured ones by 13% in the median and were mostly too high, most of all in the magnets Fe and FeSn, at 1.7 and 2.6 times the measured."}, "notes": ["BoltzTraP2 interpolated the bands from 2575 irreducible k-points. The sums over the Fermi surface are at 300 K, without spin–orbit coupling. The plasma frequency is Drude's, unscreened. All electrons are taken to have one mean free path λ, which isn't calculated. Correlations that make electrons heavier are left out."], "structure": {"cell": {"a": 7.423, "b": 11.031, "c": 4.471, "beta": 106.44}, "sites": [["Pd", "4g", 0, 0.244, 0], ["Pd", "4i", 0.3816, 0, 0.1774], ["Pd", "8j", 0.1952, 0.1256, 0.5922], ["Ag", "2a", 0, 0, 0], ["As", "4h", 0, 0.3223, 0.5]], "relaxed_in": "r²SCAN", "starting_structure": "a calculated one from the Alexandria database"}, "values": {"plasma_frequency_eV": 3.88, "rms_fermi_velocity_1e5_m_per_s": 4.73, "resistivity_times_mean_free_path_1e-16_ohm_m2": 16.7, "lowest_plasma_frequency_eV": 3.72, "highest_plasma_frequency_eV": 4.16, "resistivity_times_mean_free_path_along_best_axis_1e-16_ohm_m2": 14.8, "resistivity_times_mean_free_path_along_worst_axis_1e-16_ohm_m2": 18.2}, "ground_state": {"method": "r²SCAN", "program": "dft", "energy_above_hull_meV_per_atom": 38, "magnetic_order": "none"}, "notes_on_the_results": {"notes": ["The plasma frequency is 4.16 eV at 12° from [10−1], 3.75 along b and 3.72 at 17° from [101], with a root mean square of 3.88. On their own k-mesh, these sums have 0.41 states per eV and atom at the Fermi level.", "The resistivity times λ is 14.8 × 10⁻¹⁶ Ω m² at 19° from [10−1], 17.7 along b and 18.2 at 10° from [101], with a harmonic mean of 16.7."]}, "run_times": {"this_property": ["r²SCAN single point with band energies, 10 runs (11 atoms, 288 k-points): from 14 s (bands at 128 k-points) to 53 s (bands at 859 k-points) on 16 vCPUs (Intel Xeon), summing to 5.0 min.", "BoltzTraP2, band interpolation and Boltzmann transport, 4 runs (11 atoms, 5 bands): from 2 s (128 irreducible k-points) to 28 s (2,575 irreducible k-points) on 4 vCPUs (AMD EPYC), summing to 38 s.", "Together these used 82 vCPU-minutes."]}}